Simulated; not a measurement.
{"formula": "Ni2MnSnO6", "space_group": "R3", "property": "relaxed structure and formation energy", "method": {"name": "r²SCAN+U (U = 2.4 eV on Ni and 1.7 eV on Mn)", "program": "dft", "known_error": "On oxides and halides with a U in our tests, it missed measured formation enthalpies by 0.03 eV per atom and volumes by 1% on average. Its competing phases and elements may have used any of our builds. Put on one zero, their energies agreed within 0.13 meV per atom in nine of ten, but about one magnetic run in fifty ended in another state."}, "notes": ["A learned potential took the relaxation's first steps, and DFT finished it. No distortion of lower symmetry was looked for, except any that an order of spins or orbitals brings, so the crystal may be unstable against one.", "The values with spin–orbit coupling rest on a further run, with no atom moved and the spins started along c. All the others leave it out.", "The hull is built from a list of measured and predicted phases of these elements, in the same method. Most of those were relaxed by a learned potential and then loosely by DFT, which in a few left the potential's cell as it was.", "The energies of the metals with a U, and of O₂, F₂ and Cl₂, each have a shift that is fitted to measured formation enthalpies.", "A label such as Ni1 counts that element's sites, in the structure's order.", "The formation energy is relative to Ni's fitted energy, Mn's fitted energy, grey Sn and O₂'s fitted energy.", "Our list of phases has no other structure of this formula, so none was compared.", "In our tests on oxides, the gap in r²SCAN with a U missed measured ones by 0.5 eV on average, and was about as often too wide as too narrow.", "r²SCAN+U can choose the wrong magnetic order, or give one to a crystal that really has none."], "values": {"formation_energy_eV_per_atom": -1.6, "energy_above_hull_meV_per_atom": 64, "band_gap_eV": 1.43, "gap_is_direct": false, "least_direct_gap_eV": 1.61, "density_g_per_cm3": 6.29, "volume_Å3_per_atom": 10.21, "magnetic_order": "ferrimagnetic", "kind_of_order_is_decided_in_this_method": true, "net_moment_μB_per_formula_unit": 3.0, "formation_energy_with_spin_orbit_eV_per_atom": -1.597, "band_gap_with_spin_orbit_eV": 1.43, "dimensions_of_bonding": 3, "is_polar": true, "nearest_neighbours_Å": {"Mn–O": 1.9, "Ni–O": 2.01, "Sn–O": 2.02}, "neighbours": {"Ni1": "6 O (3 at 2.01 and 3 at 2.11 Å) [NiO₆ octahedron, angles 80 to 104°]", "Ni2": "6 O (3 at 2.04 and 3 at 2.10 Å) [NiO₆ octahedron, angles 76 to 103°]", "Mn": "6 O (3 at 1.90 and 3 at 1.96 Å) [MnO₆ octahedron, angles 82 to 98°]", "Sn": "6 O (3 at 2.02 and 3 at 2.13 Å) [SnO₆ octahedron, angles 81 to 100°]", "O1": "1 Mn at 1.90 Å, 2 Ni at 2.04 and 2.11 Å and 1 Sn at 2.13 Å", "O2": "1 Mn at 1.96 Å, 2 Ni at 2.01 and 2.10 Å and 1 Sn at 2.02 Å"}, "shortest_distances_of_other_pairs_Å": {"Ni–Mn": 2.76, "Ni–Sn": 2.79, "Mn–Sn": 3.68, "Ni–Ni": 3.69}, "lowest_mixture_of_other_formulas": [{"formula": "NiMnO3", "space_group": "R-3", "share_of_atoms": 0.5, "formation_energy_eV_per_atom": -1.655, "structure_is_from": "the Materials Project"}, {"formula": "SnO2", "space_group": "P4_2/mnm", "share_of_atoms": 0.3, "formation_energy_eV_per_atom": -1.968, "structure_is_from": "the Materials Project"}, {"formula": "NiO", "space_group": "Fm-3m", "share_of_atoms": 0.2, "formation_energy_eV_per_atom": -1.234, "structure_is_from": "the Materials Project"}], "energy_above_that_mixture_meV_per_atom": 64}, "structure": {"cell": {"a": 5.086, "c": 13.675}, "sites": [["Ni", "3a", 0, 0, 0], ["Ni", "3a", 0, 0, 0.4973], ["Mn", "3a", 0, 0, 0.699], ["Sn", "3a", 0, 0, 0.204], ["O", "9b", 0.0331, 0.6931, 0.7674], ["O", "9b", 0.0436, 0.3721, 0.2722]], "relaxed_in": "r²SCAN+U (U = 2.4 eV on Ni and 1.7 eV on Mn)", "before_relaxation": {"source": "a calculated one from the Alexandria database", "space_group": "R3", "cell": {"a": 5.16, "c": 13.847}, "sites": [["Ni", "3a", 0, 0, 0], ["Ni", "3a", 0, 0, 0.4975], ["Mn", "3a", 0, 0, 0.6994], ["Sn", "3a", 0, 0, 0.2049], ["O", "9b", 0.0323, 0.6892, 0.7678], ["O", "9b", 0.0416, 0.3722, 0.2721]]}}, "notes_on_the_results": {"notes": ["Through its 6 O, Ni1 shares a face with 1 Sn, edges with 3 Mn, and corners with 6 Ni (Ni–O–Ni 126 to 131°) and 3 Sn. Through its 6 O, Ni2 shares a face with 1 Mn, edges with 3 Sn, and corners with 6 Ni (Ni–O–Ni 126 to 131°) and 3 Mn. Through its 6 O, Mn shares a face with 1 Ni, edges with 3 Ni, and corners with 3 Ni and 6 Sn. Through its 6 O, Sn shares a face with 1 Ni, edges with 3 Ni, and corners with 3 Ni and 6 Mn.", "Occupations of the d shells' natural orbitals, out of 1 for each spin, with U = 1.7 eV on Mn and 2.4 eV on Ni: Ni1, majority 1.00 × 2, 0.99 × 3 and minority 0.99 × 3, 0.15 × 2; Ni2, majority 1.00 × 2, 0.99 × 3 and minority 0.99 × 3, 0.16 × 2; Mn, majority 0.99 × 3, 0.50 × 2 and minority 0.31 × 2, 0.12 × 2, 0.11.", "The band gap is indirect, from a point near k = (0.42, 0.13, 0.67) to the zone-boundary point k = (0, 0.5, 1). Both edges of the gap belong to the majority spin. The least direct gap within one spin lies at a point near k = (0.21, 0.25, 0.71). Here k is in the reciprocal axes of the conventional cell."]}, "run_times": {"relaxation_and_ground_state": ["The learned potential PET-OMat, first guess at the structure, which DFT may not use (10 atoms): 9 s on 4 vCPUs (Intel Xeon).", "r²SCAN+U single point, 12 runs: from 9 s (10 atoms, 98 k-points, light settings) to 16 s (20 atoms, 49 k-points, spin-polarised, light settings) on 4 vCPUs (AMD EPYC), summing to 2.2 min.", "r²SCAN+U single point, 10 runs (spin-polarised): from 10 s (20 atoms, 54 k-points, light settings) to 13 s (20 atoms, 64 k-points, light settings) on 16 vCPUs (AMD EPYC), summing to 1.8 min.", "r²SCAN+U relaxation, 3 runs (spin-polarised): from 8 s (10 atoms, 98 k-points, 5 steps) to 12 s (20 atoms, 49 k-points, 6 steps) on 16 vCPUs (AMD EPYC), summing to 31 s.", "r²SCAN+U single point with band energies, 2 runs (10 atoms, 432 k-points, spin-polarised): 13 s (bands at 38 k-points) and 15 s (bands at 91 k-points) on 16 vCPUs (AMD EPYC).", "r²SCAN+U single point with band energies (10 atoms, 4×4×4 k-mesh, bands at 18 k-points, spin-polarised): 14 s on 4 vCPUs (AMD EPYC).", "r²SCAN+U+SOC single point with band energies (10 atoms, 4×4×4 k-mesh, bands at 18 k-points): 29 s on 4 vCPUs (AMD EPYC).", "Together these used 56 vCPU-minutes."]}}